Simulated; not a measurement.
{"series": "Core levels after a step on bare TiN(100): M(NEtMe)₄ dissociates at its bond to NEtMe", "what_changes": "the central atom M", "about": "These values are gathered from the members' own records, and the series may have further members that aren't given here. A pair of members is compared in the methods that have both. The methods disagree on it if two put it in opposite orders, each by more than any stated margin, and it's otherwise too close to tell if one is within that margin. Signs are counted likewise. A percentage is null where the mean size is within the margin. Agreement between methods doesn't show that they're right.", "quantities": [{"quantity": "N 1s binding energy from the Fermi level, in eV", "methods_and_checks": ["Plane-wave PAW DFT in VASP 6.6.1, as the difference of total energies with and without a core hole, corrected on a surface for the hole's periodic images. Each functional takes the same structure, which r²SCAN+rVV10 in our DFT code relaxed, mostly from a learned potential's proposal. Each element's binding energies are tied to one measured line, so the functionals' agreement on their size shows little, and it's their changes between members that test them. The runs have a frozen core, and on our test molecules r²SCAN's 2p shifts of Al, Si, P and S were on average 6 to 7% larger than all-electron PySCF's, by up to 0.6 eV, and some metals' were off by as large a share or more. A small shift whose initial- and final-state parts nearly cancel can be off by a larger one. A member with unlike atoms of an element gives the sort that its note names. Unless the quantity names an element, that atom can be of another element from one member to the next, as the one that binds comes first. Outside metals each face has its own zero, its vacuum level, so a change of binding energy between faces includes that of their potentials, and spectra wouldn't show it as it stands. Members can differ in their site and coverage, and their own records have the known errors."], "members": [{"member": "Hf", "note": "1s of N in C3H8N, bonded to 2 C, and to Ti of the surface; its own record has a doubt; its sort is unchecked against measurements. With a hole in every cell the work function is under 2 eV, so the species probably draws too many electrons.", "r²SCAN": 397.98, "RPBE": 397.93, "PBEsol": 398.04}, {"member": "Zr", "note": "1s of N in C3H8N, bonded to 2 C, and to Ti of the surface; its own record has a doubt; its sort is unchecked against measurements. With a hole in every cell the work function is under 2 eV, so the species probably draws too many electrons.", "r²SCAN": 397.92, "RPBE": 397.86, "PBEsol": 397.98}], "agreement": {"margin": 0.1, "all methods": {"on_each_member's_sign": {"agree": 2, "disagree": 0}, "on_each_pair's_order": {"agree": 0, "disagree": 0, "too_close_to_tell": 1}}, "RPBE against r²SCAN": {"on_each_member's_sign": {"agree": 2, "disagree": 0}, "on_each_pair's_order": {"agree": 0, "disagree": 0, "too_close_to_tell": 1}, "mean_difference": -0.055, "mean_absolute_difference_as_percent_of_the_mean_size": 0.0, "mean_absolute_difference_in_changes_between_members_as_percent_of_their_mean_size": null}, "PBEsol against r²SCAN": {"on_each_member's_sign": {"agree": 2, "disagree": 0}, "on_each_pair's_order": {"agree": 0, "disagree": 0, "too_close_to_tell": 1}, "mean_difference": 0.06, "mean_absolute_difference_as_percent_of_the_mean_size": 0.0, "mean_absolute_difference_in_changes_between_members_as_percent_of_their_mean_size": null}}}, {"quantity": "C 1s binding energy from the Fermi level, in eV", "methods_and_checks": ["Plane-wave PAW DFT in VASP 6.6.1, as the difference of total energies with and without a core hole, corrected on a surface for the hole's periodic images. Each functional takes the same structure, which r²SCAN+rVV10 in our DFT code relaxed, mostly from a learned potential's proposal. Each element's binding energies are tied to one measured line, so the functionals' agreement on their size shows little, and it's their changes between members that test them. The runs have a frozen core, and on our test molecules r²SCAN's 2p shifts of Al, Si, P and S were on average 6 to 7% larger than all-electron PySCF's, by up to 0.6 eV, and some metals' were off by as large a share or more. A small shift whose initial- and final-state parts nearly cancel can be off by a larger one. A member with unlike atoms of an element gives the sort that its note names. Unless the quantity names an element, that atom can be of another element from one member to the next, as the one that binds comes first. Outside metals each face has its own zero, its vacuum level, so a change of binding energy between faces includes that of their potentials, and spectra wouldn't show it as it stands. Members can differ in their site and coverage, and their own records have the known errors."], "members": [{"member": "Hf", "note": "1s of C in C9H24HfN3, bonded to 3 H and N; its own record has a doubt; its sort is unchecked against measurements. With a hole in every cell the work function is under 2 eV, so the species probably draws too many electrons.", "r²SCAN": 286.72, "RPBE": 286.59, "PBEsol": 286.51}, {"member": "Zr", "note": "1s of C in C9H24N3Zr, bonded to 2 H, N and C; the mean of 2 at 286.62 and 1 at 286.88 in r²SCAN; its own record has a doubt; its sort is unchecked against measurements. With a hole in every cell the work function is under 2 eV, so the species probably draws too many electrons.", "r²SCAN": 286.7, "RPBE": 286.61, "PBEsol": 286.53}], "agreement": {"margin": 0.1, "all methods": {"on_each_member's_sign": {"agree": 2, "disagree": 0}, "on_each_pair's_order": {"agree": 0, "disagree": 0, "too_close_to_tell": 1}}, "RPBE against r²SCAN": {"on_each_member's_sign": {"agree": 2, "disagree": 0}, "on_each_pair's_order": {"agree": 0, "disagree": 0, "too_close_to_tell": 1}, "mean_difference": -0.11, "mean_absolute_difference_as_percent_of_the_mean_size": 0.0, "mean_absolute_difference_in_changes_between_members_as_percent_of_their_mean_size": null}, "PBEsol against r²SCAN": {"on_each_member's_sign": {"agree": 2, "disagree": 0}, "on_each_pair's_order": {"agree": 0, "disagree": 0, "too_close_to_tell": 1}, "mean_difference": -0.19, "mean_absolute_difference_as_percent_of_the_mean_size": 0.1, "mean_absolute_difference_in_changes_between_members_as_percent_of_their_mean_size": null}}}, {"quantity": "shift from the substrate's own line, of a surface atom that the species has changed, in eV", "methods_and_checks": ["Plane-wave PAW DFT in VASP 6.6.1, as the difference of total energies with and without a core hole, corrected on a surface for the hole's periodic images. Each functional takes the same structure, which r²SCAN+rVV10 in our DFT code relaxed, mostly from a learned potential's proposal. Each element's binding energies are tied to one measured line, so the functionals' agreement on their size shows little, and it's their changes between members that test them. The runs have a frozen core, and on our test molecules r²SCAN's 2p shifts of Al, Si, P and S were on average 6 to 7% larger than all-electron PySCF's, by up to 0.6 eV, and some metals' were off by as large a share or more. A small shift whose initial- and final-state parts nearly cancel can be off by a larger one. A member with unlike atoms of an element gives the sort that its note names. Unless the quantity names an element, that atom can be of another element from one member to the next, as the one that binds comes first. Outside metals each face has its own zero, its vacuum level, so a change of binding energy between faces includes that of their potentials, and spectra wouldn't show it as it stands. Members can differ in their site and coverage, and their own records have the known errors."], "members": [{"member": "Hf", "note": "2p3/2 of surface Ti bonded to 5 N, and to N of the species; the mean of 2 at -0.10 and 1 at 0.52 in r²SCAN; its sort is unchecked against measurements", "r²SCAN": 0.11, "RPBE": 0.07, "PBEsol": 0.06}, {"member": "Zr", "note": "2p3/2 of surface Ti bonded to 5 N, and to N of the species; the mean of 2 at -0.05 and 1 at 0.52 in r²SCAN; its sort is unchecked against measurements", "r²SCAN": 0.14, "RPBE": 0.1, "PBEsol": 0.09}], "agreement": {"margin": 0.1, "all methods": {"on_each_member's_sign": {"agree": 0, "disagree": 0, "too_close_to_tell": 2}, "on_each_pair's_order": {"agree": 0, "disagree": 0, "too_close_to_tell": 1}}, "RPBE against r²SCAN": {"on_each_member's_sign": {"agree": 0, "disagree": 0, "too_close_to_tell": 2}, "on_each_pair's_order": {"agree": 0, "disagree": 0, "too_close_to_tell": 1}, "mean_difference": -0.04, "mean_absolute_difference_as_percent_of_the_mean_size": 32.0, "mean_absolute_difference_in_changes_between_members_as_percent_of_their_mean_size": null}, "PBEsol against r²SCAN": {"on_each_member's_sign": {"agree": 0, "disagree": 0, "too_close_to_tell": 2}, "on_each_pair's_order": {"agree": 0, "disagree": 0, "too_close_to_tell": 1}, "mean_difference": -0.05, "mean_absolute_difference_as_percent_of_the_mean_size": 40.0, "mean_absolute_difference_in_changes_between_members_as_percent_of_their_mean_size": null}}}]}